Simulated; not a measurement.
{"formula": "CsPdHCl6", "space_group": "P-1", "property": "effective masses", "method": {"name": "r²SCAN+rVV10 without spin–orbit coupling or phonons, as the bare bands' conductivity masses, averaged over each edge's carriers at 300 K", "program": "The DFT code and BoltzTraP2 26.3.1"}, "notes": ["A carrier's mass is the harmonic mean over directions.", "The distance to the next band is the least at one k-point, among the states within 0.1 eV of the edge.", "Values are capped at 50 mₑ. A heavier mass is only rough, and the interpolation's noise can make it far too light.", "Coordinates of k are in the reciprocal axes of the conventional cell.", "The remaining notes are on the crystal's structure and ground state.", "In our tests on compounds of Rh, Ir, Pd, Pt or Au with oxygen or a halogen, the gap in r²SCAN+rVV10 was typically 30 to 50% narrower than HSE06's, which may itself be too wide."], "caution": "Some of these results are doubtful; see the notes after them.", "values": {"electron_mass_mₑ": 7.2, "electron_masses_by_direction_mₑ": {"at 21° from [10−1]": 4.2, "at 11° from [111]": 8.1, "at 19° from [01−1]": 19}, "electron_density_of_states_mass_mₑ": 8.8, "effective_density_of_conduction_states_at_300_K_per_cm3": 6.5e+20, "conduction_bottom_at": "near k = (0.35, −0.43, 0.36)", "distance_to_the_next_conduction_band_eV": 0.33, "hole_mass_mₑ": 6.1, "hole_masses_by_direction_mₑ": {"at 18° from the normal to the ac plane": 3.0, "at 17° from c": 7.0, "normal to the bc plane": "over 50"}, "hole_density_of_states_mass_mₑ": 9.8, "effective_density_of_valence_states_at_300_K_per_cm3": 7.7e+20, "valence_top_at": "zone-boundary point k = (0.5, −0.5, 0)", "distance_to_the_next_valence_band_eV": 0.04}, "structure": {"cell": {"a": 5.938, "b": 6.181, "c": 6.386, "alpha": 77.5, "beta": 77.07, "gamma": 92.42}, "sites": [["Cs", "1a", 0, 0, 0], ["Pd", "1h", 0.5, 0.5, 0.5], ["H", "1g", 0, 0.5, 0.5], ["Cl", "2i", 0.2732, 0.5528, 0.8291], ["Cl", "2i", 0.1736, 0.3313, 0.4314], ["Cl", "2i", 0.42, 0.8431, 0.3101]], "relaxed_in": "r²SCAN+rVV10", "starting_structure": "a calculated one from the Alexandria database"}, "ground_state": {"method": "r²SCAN+rVV10", "program": "dft", "energy_above_hull_meV_per_atom": 45, "magnetic_order": "none"}, "notes_on_the_results": {"notes": ["Holes, whose edge lies at the zone-boundary point k = (0.5, −0.5, 0): 2.96 mₑ at 18° from the normal to the ac plane, 6.96 at 17° from c and 79 normal to the bc plane, with a harmonic mean of 6.07. Their density-of-states mass, with all bands and valleys, is 9.78 mₑ. At the edge's own wavevector, the next band lies 0.31 eV lower. Among the states within 0.1 eV of the edge, that vertical distance falls to about 0.04 eV.", "HSE06 puts the valence top at zone-boundary point k = (0, 0.5, 0), so the holes' masses may differ from these.", "The gap of these bands, 1.26 eV, is well under HSE06's with spin–orbit coupling, 2.25, so their edges may be other states than the real ones, or have other shapes.", "The remaining notes are on the crystal's structure and ground state.", "The crystal's relaxation moved far from the starting structure."], "on_the_method": {"known_error": "We have no test on bands as narrow as its electrons' and holes', whose masses depend strongly on the functional, and whose real carriers often hop as small polarons."}}, "run_times": {"this_property": ["r²SCAN+rVV10 single point with band energies, 4 runs (9 atoms, 48 k-points): from 4 s (bands at 123 k-points) to 14 s (bands at 291 k-points) on 16 vCPUs, summing to 40 s.", "r²SCAN+rVV10 single point with band energies (9 atoms, 48 k-points, bands at 2 k-points): 6 s on 4 vCPUs (AMD EPYC).", "BoltzTraP2, band interpolation and Boltzmann transport (9 atoms, 6 bands, 374 irreducible k-points): 4 s on 4 vCPUs (AMD EPYC).", "Together these used 11 vCPU-minutes."]}}